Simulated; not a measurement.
{"formula": "PtGeBi", "space_group": "P2_13", "property": "orbital make-up of the electronic states", "method": {"name": "r²SCAN, with Löwdin's projections of the states", "program": "our DFT code", "known_error": "In our tests on 61 crystals, our DFT code and VASP agreed within 0.05 eV on a centre and 1 point on a share nine times in ten, but another choice of orbitals often changes a share by 10 to 60% of itself, and typically moves a centre by 0.1 eV, or by 0.3 for an early metal's d and 0.7 for a metal's p."}, "notes": ["Our DFT code projects the states on free atoms' orbitals, made orthogonal by Löwdin's method, and our own script averages over energy, so counts and shares are approximate.", "A shell's centre is the mean energy of the middle 80% of its filled states, over all its element's atoms, and its marks are the means around their 10% and 90% points. Its count includes its share of the bonds, so a formally empty shell has one too.", "Energies are from the Fermi level, and states are counted down to −12 eV, or −17 for Ge 4s, Ge 4p, Bi 6s and Bi 6p. A shell may have gaps between its marks, so its centre is a mean and needn't be a level. Weight in a distant band can pull a mark far out, and the centre too.", "Densities of states are of both spins, and are converged to about 5%, except beside narrow peaks and in dips. Those at the Fermi level are averaged over about 0.1 eV, so beside a steep edge they take in its tail.", "The rest of the states lies in shells that aren't named, such as most elements' outer s, or in no orbital, as between the atoms. Most metals' empty p shells aren't projected on, so their neighbours' counts and shares take in part of that weight.", "These states are calculated without spin–orbit coupling, which would split Bi 6p and Pt 5d."], "values": {"filled_shells": {"Pt 5d": {"electrons_per_atom": 9.0, "centre_eV": -3.71, "lower_mark_eV": -5.4, "upper_mark_eV": -2.2}, "Ge 4s": {"electrons_per_atom": 1.6, "centre_eV": -8.37, "lower_mark_eV": -10.7, "upper_mark_eV": -2.6}, "Ge 4p": {"electrons_per_atom": 2.6, "centre_eV": -3.31, "lower_mark_eV": -7.4, "upper_mark_eV": -0.6}, "Bi 6s": {"electrons_per_atom": 1.8, "centre_eV": -10.92, "lower_mark_eV": -12.4, "upper_mark_eV": -5.0}, "Bi 6p": {"electrons_per_atom": 3.0, "centre_eV": -3.13, "lower_mark_eV": -7.0, "upper_mark_eV": -0.5}}, "states_at_the_fermi_level_per_eV_per_atom": 0.43, "mean_states_per_eV_per_atom_in_ranges_from_the_fermi_level": {"−1.5 to 0 eV": 0.54, "−0.3 to 0 eV": 0.48, "0 to 0.3 eV": 0.61, "0 to 1.5 eV": 0.35}, "shares_at_the_fermi_level_percent": {"Bi 6p": 46, "Ge 4p": 32, "Pt 5d": 10, "Ge 4s": 3, "Bi 6s": 1, "the rest": 8}, "states_at_the_fermi_level_per_eV_per_atom_of_its_element": {"Pt 5d": 0.13, "Ge 4s": 0.034, "Ge 4p": 0.42, "Bi 6s": 0.019, "Bi 6p": 0.6}}, "structure": {"cell": {"a": 6.401}, "sites": [["Pt", "4a", 0.028, 0.028, 0.028], ["Ge", "4a", 0.6238, 0.6238, 0.6238], ["Bi", "4a", 0.3708, 0.3708, 0.3708]], "relaxed_in": "r²SCAN", "starting_structure": "a calculated one from the Alexandria database"}, "ground_state": {"method": "r²SCAN", "program": "our DFT code", "energy_above_hull_meV_per_atom": 86, "magnetic_order": "none"}, "notes_on_the_results": {"notes": ["Within 1.5 eV of the Fermi level the density of states, per eV and atom and averaged over about 0.1 eV, is highest (0.70) at −0.85 eV. It stays above half of that from −1.83 to +0.42 eV, which reaches beyond those 1.5 eV. Within 1.5 eV of the Fermi level it is lowest (0.082) at +0.85 eV.", "The remaining notes are on the crystal's structure and ground state.", "The crystal lies 86 meV per atom above another structure of this formula, one built by analogy with a form of PtSiTe, in space group Pbca."]}, "run_times": {"this_property": ["Our DFT code, r²SCAN single point with density of states (12 atoms, 6×6×6 k-mesh, 10×10×10 k-mesh for the density of states): 47 s on 16 vCPUs (Intel Xeon)."]}}